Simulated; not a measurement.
{"formula": "Nb3Mn8Ga", "space_group": "R3m", "property": "plasma frequency and Fermi velocity", "method": {"name": "r²SCAN", "program": "The DFT code and BoltzTraP2 26.3.1", "known_error": "In our tests on 28 metals, its plasma frequencies missed the measured ones by 13% in the median and were mostly too high, most of all in the magnets Fe and FeSn, at 1.7 and 2.6 times the measured."}, "notes": ["BoltzTraP2 interpolated the bands from 1245 irreducible k-points. The sums over the Fermi surface are at 300 K, without spin–orbit coupling, averaged over magnetic domains. The plasma frequency is Drude's, unscreened. All electrons are taken to have one mean free path λ, which isn't calculated. Correlations that make electrons heavier are left out.", "These are the figures of the magnetic order that is given, and can change much with that order.", "The remaining notes are on the crystal's structure and ground state.", "r²SCAN can give a metal moments that are too large, or that the real one lacks, and can choose the wrong order."], "caution": "The crystal's structure or ground state is in some doubt; see the notes after the results.", "values": {"plasma_frequency_eV": 1.22, "rms_fermi_velocity_1e5_m_per_s": 1.05, "resistivity_times_mean_free_path_1e-16_ohm_m2": 37.4, "lowest_plasma_frequency_eV": 1.15, "highest_plasma_frequency_eV": 1.35, "resistivity_times_mean_free_path_along_best_axis_1e-16_ohm_m2": 32.7, "resistivity_times_mean_free_path_along_worst_axis_1e-16_ohm_m2": 40.3}, "structure": {"cell": {"a": 5.006, "c": 23.681}, "sites": [["Nb", "3a", 0, 0, 0], ["Nb", "3a", 0, 0, 0.123], ["Nb", "3a", 0, 0, 0.4953], ["Mn", "3a", 0, 0, 0.3086], ["Mn", "3a", 0, 0, 0.809], ["Mn", "9b", 0.164, 0.836, 0.8933], ["Mn", "9b", 0.168, 0.832, 0.3921], ["Ga", "3a", 0, 0, 0.6204]], "relaxed_in": "r²SCAN", "starting_structure": "a calculated one from the Alexandria database"}, "ground_state": {"method": "r²SCAN", "program": "dft", "energy_above_hull_meV_per_atom": 95, "magnetic_order": "antiferromagnetic"}, "notes_on_the_results": {"notes": ["The plasma frequency is 1.15 eV in the ab plane and 1.35 along c, with a root mean square of 1.22. On their own k-mesh, these sums have 0.73 states per eV and atom at the Fermi level.", "The resistivity times λ is 40.3 × 10⁻¹⁶ Ω m² in the ab plane and 32.7 along c, with a harmonic mean of 37.4.", "The remaining notes are on the crystal's structure and ground state.", "Another structure of this formula, one built by analogy with a form of Nb₃Mn₈Al, in space group P3m1, lies 29 meV per atom below the crystal.", "In its magnetic order, a distortion strains the crystal by up to 1.6% and shifts atoms by up to 0.09 Å, which is averaged out in the structure that is given."]}, "run_times": {"this_property": ["r²SCAN single point with band energies, 15 runs (24 atoms, 250 k-points, spin-polarised): from 2.2 min (bands at 72 k-points) to 6.9 min (bands at 160 k-points) on 16 vCPUs (Intel Xeon), summing to 69 min.", "BoltzTraP2, band interpolation and Boltzmann transport, 4 runs (24 atoms): from 5 s (24 bands, 72 irreducible k-points) to 10 s (26 bands, 1,245 irreducible k-points) on 4 vCPUs (Intel Xeon), summing to 26 s.", "Together these used 19 vCPU-hours."]}}